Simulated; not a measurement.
{"formula": "BiWSbO6", "space_group": "C2", "property": "electronic permittivity and Born charges", "method": {"name": "HSE06 perturbation theory, with the ions held, on the structure from r²SCAN", "program": "dft", "known_error": "In our tests of HSE06 on 19 crystals without moments, the electronic permittivity was typically 2% from the measured one, and at worst 35% too low."}, "notes": ["The indices and the reflectance, at normal incidence, hold well below the gap and above the vibrations, and the polarisability is by Clausius and Mossotti's relation. A single permittivity is a mean over directions, and the single index and the reflectance follow from the mean electronic permittivity. The principal indices are listed lowest first, and the birefringence is their spread.", "Tensors have x along a and y in the plane of a and b, and a Born tensor is that of the atom at its site's listed position, with a row for each direction of the field. An element's sites are numbered in the structure's order.", "The structure's stability wasn't tested in HSE06.", "The values leave out spin–orbit coupling.", "The remaining notes are on the crystal's structure and ground state.", "With spin–orbit coupling a gap in r²SCAN is usually too narrow, so it needn't be nearer the real one than the gap without."], "structure": {"cell": {"a": 16.363, "b": 5.648, "c": 5.505, "beta": 90.09}, "sites": [["Bi", "4c", 0.1756, 0, 0.0138], ["W", "2a", 0, 0.5661, 0], ["W", "2b", 0, 0.07, 0.5], ["Sb", "4c", 0.1727, 0.4658, 0.4877], ["O", "4c", 0.0089, 0.3619, 0.7523], ["O", "4c", 0.0082, 0.8689, 0.7466], ["O", "4c", 0.1128, 0.1397, 0.4663], ["O", "4c", 0.1099, 0.6403, 0.0331], ["O", "4c", 0.2447, 0.3163, 0.239], ["O", "4c", 0.2563, 0.8139, 0.2592]], "relaxed_in": "r²SCAN", "starting_structure": "a calculated one from the Materials Project"}, "values": {"electronic_permittivity": 5.0, "refractive_index": 2.24, "principal_refractive_indices": [2.195, 2.249, 2.265], "birefringence": 0.071, "reflectance_below_the_gap": 0.146, "electronic_polarisability_Å3_per_formula_unit": 17.4, "electronic_permittivity_tensor": [[5.13, 0, 0.01], [0, 4.82, 0], [0.01, 0, 5.06]], "born_charges_e": [{"site": "Bi", "mean": 4.55, "tensor": [[4.3, 0.8, -0.31], [-0.02, 4.92, 0.15], [-0.13, 0.12, 4.43]]}, {"site": "W1", "mean": 7.3, "tensor": [[7.77, 0, 0.15], [0, 6.6, 0], [0.19, 0, 7.54]]}, {"site": "W2", "mean": 7.45, "tensor": [[7.99, 0, -0.23], [0, 6.64, 0], [-0.16, 0, 7.74]]}, {"site": "Sb", "mean": 4.06, "tensor": [[4.01, 0.7, 0.31], [-0.01, 3.88, -0.13], [0.11, -0.17, 4.28]]}, {"site": "O1", "mean": -2.62, "tensor": [[-1.24, 0.1, 0.19], [0.16, -2.95, -2.09], [0.22, -2.35, -3.69]]}, {"site": "O2", "mean": -2.47, "tensor": [[-1.17, 0.08, -0.16], [0.15, -2.78, 1.98], [-0.2, 2.11, -3.45]]}, {"site": "O3", "mean": -2.78, "tensor": [[-4.4, -1.72, 0.45], [-0.85, -2.3, -0.17], [0.46, -0.08, -1.64]]}, {"site": "O4", "mean": -2.78, "tensor": [[-4.41, -1.63, -0.41], [-0.89, -2.4, 0.14], [-0.47, 0.04, -1.54]]}, {"site": "O5", "mean": -2.66, "tensor": [[-2.48, -0.18, 0.67], [-0.38, -2.51, -0.13], [1.12, -0.24, -3.0]]}, {"site": "O6", "mean": -2.67, "tensor": [[-2.5, -0.18, -0.71], [0.1, -2.47, -0.04], [-1.14, -0.37, -3.04]]}]}, "ground_state": {"method": "r²SCAN", "program": "dft", "energy_above_hull_meV_per_atom": 13, "magnetic_order": "none"}, "notes_on_the_results": {"notes": ["The remaining notes are on the crystal's structure and ground state.", "Without spin–orbit coupling, a wide gap in r²SCAN of an oxide of Bi is typically within about 10% of the measured edge of absorption."]}, "run_times": {"this_property": ["HSE06 single point (18 atoms, 25 k-points): 31 s on 16 vCPUs (Intel Xeon).", "HSE06 DFPT permittivity and Born charges with their ground state (18 atoms, 25 k-points, further k-points of its own for the field's response): 3.7 min on 16 vCPUs (Intel Xeon).", "Together these used 68 vCPU-minutes."]}}